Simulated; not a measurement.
{"fragment": "H2O", "formula": "H2O", "covered_by": "O*, 6 in the cell, or 5.8 a nm²", "face": "Ir(111)", "about": "Part of a network of reactions for the thermal atomic layer deposition of Ir on itself. The slab was cut from the crystal at rev-vdW-DF2's lattice (a = 3.859 Å), and is 11.1 Å thick, with its lowest 67% of atoms held. In rev-vdW-DF2's tests of this slab with Cl, CO and an adatom, a finer k-mesh than the energies' moved an energy of adsorption by up to 0.02 eV (1.0%), a wider cell (where the site was the same) by 0.05 eV (2.3%), and more held layers by 0.06 eV (2.9%), where the percentages are of those energies' mean size.", "method": "Plane-wave PAW DFT in our DFT code. rev-vdW-DF2 made the structures and vibrations, from starts that learned potentials proposed, and r²SCAN+rVV10, optB88-vdW and RPBE are single points on those structures. optB88-vdW is close kin to rev-vdW-DF2, so their agreement shows little. RPBE has no dispersion, so it binds large fragments too weakly, to the slab and to each other. A star marks what is adsorbed. Energies are electronic, with no zero-point energy unless they say so. PET-MAD ran with D3 dispersion. The slab is Ir96, with its lowest 64 atoms held, in a cell of 1.03 nm² by 27.5 Å, with a dipole correction. Its k-mesh is 2×2 shifted for structures and 3×3 shifted for energies, which are extrapolated from a Gaussian smearing of 0.2 eV. Each energy had a search for lower electronic states. rev-vdW-DF2's also tested for a magnet, and the other methods have spin only where it found one. In a bond or a structure the slab's atoms are marked (s) and the layer's (l), and z is from the slab's highest atom under the layer alone. Atoms count as bonded within 1.22 times the sum of their covalent radii plus 0.1 Å, and hollows of different stacking aren't told apart. Wavenumbers are with the slab held still, so by the reduced mass the stretch of a bond to one of its atoms is too low, by up to about half where that atom is much the lighter. The layer is held still too, so the stretch of a heavy atom's bond to one of its light atoms can be several times too low. The layer's copies are spectators, and whatever the equation names is added to them. Every structure has that same count, which stay whole on the slab but are arranged anew, and its energy is taken against the layer alone, as its own search arranged it, which needn't be the lowest way. What is added can squeeze the spectators into the rest of a small cell, which can cost more than on a wide face at this coverage. Only a metal atom that is added, bare or in a complex, may bond to spectators, and not if one of its ligands is their like. Any other bond to one counts as another species, and so as another step. Whether such a layer would form, or last at a process's temperature, isn't tested here.", "the_layer_alone_in_rev-vdW-DF2": {"copies_by_their_bonds": {"O to 3 Ir": 6}}, "known_errors": ["Against 9 binding energies of H, O and small molecules on Ru, Rh and Ir, derived from measurements, the mean absolute error was 0.33 eV (29% of the mean size) in rev-vdW-DF2, 0.49 (43%) in r²SCAN+rVV10, 0.33 (29%) in optB88-vdW and 0.29 (25%) in RPBE. In rev-vdW-DF2, all of them were too strong. RPBE's error is mostly that of NH₃ and two alkanes, which it binds too weakly or not at all. In rev-vdW-DF2, 7 differences between them of over 0.2 eV (0.61 on average) were 25% off, and 100% had the right sign. So rev-vdW-DF2 missed our pass mark (0.2 eV and 25%, with differences under 50% off and 85% right in sign). Trends between faces are barely tested. No measured case had a halogen, a precursor or a large ligand, or was on Mo or a compound.", "That check is of clean faces. Among spectators only two values were checked, water's binding among O on Ru and CO's barrier to burning among O on Rh (with 0.44 of a layer, against the measured 0.5), and the mean absolute error was 0.18 eV (20% of the mean size) in rev-vdW-DF2, 0.33 (37%) in r²SCAN+rVV10, 0.18 (21%) in optB88-vdW and 0.27 (30%) in RPBE. These are too few for a pass.", "A lower arrangement may exist. A fragment that is no step's reactant has seldom had such a start.", "Of 161 random states and tops on covered faces, a search twice as long from another seed found one lower by over 0.1 eV for 29 (18%), by 1.12 eV at most, and only a higher one for 25. It found one for 1 of the 2 that had none.", "In 14 random cases with no spin in the narrower cells, VASP's r²SCAN+rVV10 gave the saddles' heights over their two ends within 0.008 eV of this program's on average (1.0% of their mean size), and 0.04 eV at worst."], "search": "The learned potential PET-MAD relaxed 56 starts, and then 32 changes to the lowest. Another learned potential relaxed the lowest again. DFT relaxed 3 of the proposed structures.", "reaction": "H2O(g) → H2O*", "its_energy_eV": {"covered": {"rev-vdW-DF2": -0.78, "r²SCAN+rVV10": -0.98, "optB88-vdW": -0.8, "RPBE": -0.27, "range": "0.71 eV, 100% of their mean size (0.20 eV without RPBE)", "signs": "agree"}, "clean": {"rev-vdW-DF2": -0.53, "r²SCAN+rVV10": -0.7, "optB88-vdW": -0.52, "RPBE": -0.08}}, "rise_from_the_clean_face_eV": {"rev-vdW-DF2": -0.25, "r²SCAN+rVV10": -0.29, "optB88-vdW": -0.27, "RPBE": -0.19, "range": "0.10 eV, 40% of their mean size (0.04 eV without RPBE)", "signs": "agree"}, "in_rev-vdW-DF2": {"bonded": "O to 1 Ir", "bonded_on_the_clean_face": "O to 1 Ir", "bonds_to_the_slab_Å": {"O1–Ir(s)": [2.25]}, "own_bonds_Å": {"O1–H2": 0.98, "O1–H3": 0.98}, "bader_charge_e": 0.13, "bader_charges_e": {"O1": -1.06, "H2": 0.6, "H3": 0.6}, "work_function_eV": {"the_layer_alone": 6.13, "with_it": 5.53}, "wavenumbers_cm-1": "105 136 266 268 633 702 1557 3506 3597", "to_the_nearest_spectators_Å": ["H2–O(l) 2.32", "H3–O(l) 2.32", "O1–O(l) 3.47"], "structure_Å": "O1 0.00 0.00 2.15; H2 -0.86 0.41 2.39; H3 -0.07 -0.95 2.39; Ir(s) 0.13 0.07 -0.09; O(l) -2.52 1.57 1.25; O(l) 0.10 -2.97 1.25; O(l) 2.89 1.67 1.22"}, "run_times": ["a search for a fragment's layers with the learned potential PET-MAD (114 atoms): 1,346 s on 16 vCPUs (AMD EPYC).", "anneals by molecular dynamics, and relaxations with a learned potential, and not DFT (102 atoms): 136 s on one shared H100.", "relaxations with a learned potential, and not DFT, 2 runs (102 to 105 atoms): 1 s each on one shared H100.", "rev-vdW-DF2 relaxation of a slab in our DFT code, 8 runs (102 to 105 atoms): 75 to 110 s each on 16 vCPUs (AMD EPYC).", "rev-vdW-DF2 single point on a slab in our DFT code, with a search for lower electronic states, 3 runs (102 to 105 atoms): 43 to 441 s each on 16 vCPUs (AMD EPYC).", "a search for a fragment's poses with the learned potential PET-MAD (99 atoms): 118 s on 16 vCPUs (AMD EPYC).", "a search for a fragment's poses among spectators with the learned potential PET-MAD (105 atoms): 249 s on 16 vCPUs (AMD EPYC).", "r²SCAN+rVV10 single point on a slab in our DFT code, with a search for lower electronic states, 2 runs (102 to 105 atoms): 228 to 243 s each on 16 vCPUs (AMD EPYC).", "optB88-vdW single point on a slab in our DFT code, with a search for lower electronic states, 2 runs (102 to 105 atoms): 53 to 60 s each on 16 vCPUs (AMD EPYC).", "RPBE single point on a slab in our DFT code, with a search for lower electronic states, 2 runs (102 to 105 atoms): 48 to 61 s each on 16 vCPUs (AMD EPYC).", "rev-vdW-DF2 force constants of an adsorbate by finite differences in our DFT code (105 atoms): 372 s on 16 vCPUs (AMD EPYC)."]}